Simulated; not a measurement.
{"formula": "Sc2S3", "space_group": "P-3m1", "property": "relaxed structure and formation energy", "method": {"name": "r²SCAN+rVV10", "program": "dft", "known_error": "On layered crystals in our tests, it missed measured formation enthalpies by 0.08 eV per atom and volumes by 1.9% on average. Its competing phases and elements may have used any of our builds. Put on one zero, their energies agreed within 0.13 meV per atom in nine of ten, but about one magnetic run in fifty ended in another state."}, "notes": ["A learned potential took the relaxation's first steps, and DFT finished it. No distortion of lower symmetry was looked for, except any that an order of spins or orbitals brings, so the crystal may be unstable against one.", "The hull is built from a list of measured and predicted phases of these elements, in the same method. Most of those were relaxed by a learned potential and then loosely by DFT, which in a few left the potential's cell as it was.", "In our tests the cohesive energies of 22 transition metals missed by 0.4 eV per atom on average, and a compound carries its elements' errors in proportion.", "A label such as S1 counts that element's sites, in the structure's order.", "The gap in r²SCAN+rVV10 is typically 20 to 30% too narrow, by our tests."], "values": {"formation_energy_eV_per_atom": -2.135, "energy_above_hull_meV_per_atom": 80, "cohesive_energy_eV_per_atom": 5.67, "band_gap_eV": 1.9, "gap_is_direct": false, "least_direct_gap_eV": 2.59, "density_g_per_cm3": 2.87, "volume_Å3_per_atom": 21.54, "magnetic_order": "none", "dimensions_of_bonding": 2, "is_polar": false, "nearest_neighbours_Å": {"Sc–S": 2.47}, "neighbours": {"Sc": "6 S (3 at 2.47 and 3 at 2.74 Å) [ScS₆ octahedron, uneven bonds, angles 86 to 98°]", "S1": "6 Sc at 2.74 Å", "S2": "3 Sc at 2.47 Å"}, "shortest_distances_of_other_pairs_Å": {"Sc–Sc": 3.72}, "lowest_mixture_of_other_formulas": [{"formula": "Sc5S7", "space_group": "C2/m", "share_of_atoms": 0.96, "formation_energy_eV_per_atom": -2.19, "structure_is_by_analogy": true}, {"formula": "S", "share_of_atoms": 0.04}], "energy_above_that_mixture_meV_per_atom": -32}, "measured": ["Measured on Sc2S3 (Fddd): band gap 2.8 eV.", "Measured on Sc2S3 (Fddd): band gap 2.53 eV (powder, diffuse reflection spectroscopy).", "Measured on Sc2S3 (Fddd): cohesive energy 5.71 eV per atom (heats of formation).", "Measured on Sc2S3 (Fddd): density 2.91 g/cm³.", "Measured on Sc2S3 (Sc2S3 type, orthorhombic, Fddd): density 2.89 g/cm³ (298 K).", "Measured on Sc2S3 (Fddd): formation enthalpy -1171.5 kJ/mol, or -2.4284 eV/atom (298 K).", "Measured on Sc2S3 (Fddd): formation enthalpy -2.4284 eV/atom (298 K).", "Measured on Sc2S3 (Fddd): formation enthalpy -1171.5 kJ/mol (298 K)."], "structure": {"cell": {"a": 3.719, "c": 8.992}, "sites": [["Sc", "2d", "1/3", "2/3", 0.1885], ["S", "1a", 0, 0, 0], ["S", "2d", "1/3", "2/3", 0.6762]], "relaxed_in": "r²SCAN+rVV10", "before_relaxation": {"source": "a calculated one from the Open Quantum Materials Database", "space_group": "P-3m1", "cell": {"a": 3.729, "c": 9.377}, "sites": [["Sc", "2d", "1/3", "2/3", 0.1813], ["S", "1a", 0, 0, 0], ["S", "2d", "1/3", "2/3", 0.6882]]}}, "notes_on_the_results": {"notes": ["Through its 6 S, Sc shares edges with 9 Sc, and corners with 3 Sc (Sc–S–Sc 180°).", "The strongest bonds, judged by their lengths, form layers, and the shortest contact between those is S–S at 3.83 Å.", "The formation energy is relative to hcp Sc (ferromagnetic in r²SCAN+rVV10, unlike the real metal; the moments lower that metal by about 40 meV per Sc atom) and orthorhombic S₈.", "The crystal lies 80 meV per atom above another structure of this formula, one from the Materials Project in space group Fddd. That structure has a formation energy of −2.215 eV per atom and 21.1 Å³ per atom, and is listed with 20 atoms in its primitive cell. On its own mesh of k-points, that structure's gap is 1.3 eV in r²SCAN+rVV10. The Materials Project or the COD lists a sample in that space group.", "No moments survive from a start with parallel spins.", "The band gap is indirect, from a point near k = (0.07, 0.07, 0) to M. The least direct gap lies at a point near k = (0.13, 0, 0). Here k is in the reciprocal axes of the conventional cell."]}, "run_times": {"relaxation_and_ground_state": ["The learned potential PET-MAD, first guess at the structure, which DFT may not use (5 atoms): 13 s on 4 vCPUs (Intel Xeon).", "r²SCAN+rVV10 single point (5 atoms, 72 k-points, spin-polarised): 5 s on 4 vCPUs (AMD EPYC).", "r²SCAN+rVV10 relaxation (5 atoms, 72 k-points, 7 steps): 9 s on 4 vCPUs (AMD EPYC).", "r²SCAN+rVV10 relaxation (5 atoms, 450 k-points, 5 steps): 7 s on 16 vCPUs (AMD EPYC).", "r²SCAN+rVV10 single point with band energies, 3 runs (5 atoms, 72 k-points): from 5 s (bands at 38 k-points) to 8 s (bands at 101 k-points) on 4 vCPUs (AMD EPYC), summing to 19 s.", "Together these used 4.9 vCPU-minutes."]}}